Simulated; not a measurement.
{"formula": "SrPt2Au3", "space_group": "P6/mmm", "property": "electric field gradients and quadrupole couplings", "method": {"name": "r²SCAN", "program": "dft", "known_error": "These runs use's own PAW data, which differ from the ground state's."}, "notes": ["The gradients are for atoms at rest. Vzz is the tensor's principal value of largest size. A coupling is the size of eQVzz/h, for the isotope's tabulated quadrupole moment Q (Stone, IAEA, INDC(NDS)-0833, 2021).", "Spin–orbit coupling is left out, which can move the gradients at and beside Pt and Au. In our tests it moved some heavy elements' by next to nothing, and Bi's in Bi₂Se₃ by over half.", "We haven't compared a gradient at Pt with measurement, so the known error doesn't cover it."], "caution": "Some of these results are doubtful; see the notes after them.", "values": {"sites": {"Sr": {"Vzz_1e21_V_per_m2": 8.65, "asymmetry": 0.0, "isotope": "87Sr", "quadrupole_coupling_size_MHz": 63.8, "highest_NQR_line_MHz": 10.6}, "Pt": {"Vzz_1e21_V_per_m2": -12.9, "asymmetry": 0.0}, "Au": {"Vzz_1e21_V_per_m2": 27.2, "asymmetry": 0.42, "Vzz_axis": "at right angles to c", "isotope": "197Au", "quadrupole_coupling_size_MHz": 360, "highest_NQR_line_MHz": 185}}}, "structure": {"cell": {"a": 5.587, "c": 4.489}, "sites": [["Sr", "1a", 0, 0, 0], ["Pt", "2c", "1/3", "2/3", 0], ["Au", "3g", 0.5, 0, 0.5]], "relaxed_in": "r²SCAN", "starting_structure": "a calculated one from the Alexandria database"}, "ground_state": {"method": "r²SCAN", "program": "dft", "energy_above_hull_meV_per_atom": 65, "magnetic_order": "none"}, "notes_on_the_results": {"notes": ["By Löwdin's projections in the DFT code, Au's d orbitals hold 9.67 electrons, and dxy + dx²−y² − (dxz + dyz)/2 − dz² is −0.06, with z along the axis of Vzz. These counts move charge from anions to cations, so they compare only between sites with like neighbours, and to about 0.03 electron. A positive imbalance makes Vzz more positive, but uneven p orbitals, which aren't counted, often outweigh it.", "The gradient at Pt is what is left of large parts that cancel.", "The gradient at Au is less sure than the known error says. Those of linear gold(I) were 11 to 38% too small, and those of square-planar gold(III) up to 1.9 mm/s off, most of all where the measured one is near zero.", "At Sr and Pt, a coarser mesh of k-points may change the gradient by up to a quarter, or by 0.04 × 10²¹ V/m² where it is small."]}, "run_times": {"this_property": ["r²SCAN single point with electric field gradients (6 atoms, 4,050 k-points): 52 s on 4 vCPUs (Intel Xeon).", "r²SCAN single point with electric field gradients on a coarser k-mesh as a check (6 atoms, 2,016 k-points): 50 s on 4 vCPUs (Intel Xeon).", "r²SCAN single point (6 atoms, 891 k-points): 13 s on 4 vCPUs (AMD EPYC).", "Together these used 7.7 vCPU-minutes."]}}